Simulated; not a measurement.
{"material": "amorphous SiO₂/largely crystalline HfO₂ with an oxide layer of 75% Ac and 25% Ga", "family": "dipole layers between amorphous silica and largely crystalline hafnia", "design": {"dopant": "Ac", "codopant": "Ga", "share": 25}, "added_cations_1e14_per_cm2": {"Ac": 5.44, "Ga": 1.81}, "method": "Learned potentials made this structure. NEP89 quenched the two films, and PET-MAD relaxed them, and then, with every mass set to 25 u, melted the middle of the stack at 5000 K, held it at 3200 K for 4.5 ps, cooled it to 1400 K in 9 ps and then to 100 K, and relaxed it. r²SCAN at 500 eV (PAW, Γ point, dipole correction) then relaxed it for up to 12 steps, towards 0.12 eV/Å. Atoms tagged 0 stayed where the potentials put them, and those tagged 2 moved as one body. The undoped stacks' and crystalline oxides' values were calculated beforehand in the DFT code, with the same PAW files. A threshold shift is the vacuum step of a blank, which is the same stack with a layer of HfO₂, less this stack's.", "check_against_measurements": "This method missed its check: for six elements, differences between mean shifts were 0.32 V off, where 0.25 was allowed and predicting no change gives 0.44. That supports a large change's direction, and not its size. The other quantities are unchecked. No measured shift was compared for Ac. No measured shift was compared for Ga.", "limits": "There is no silicon channel, gate metal or fixed charge, and the layer was put at the interface by hand. The potentials have no explicit long-range electrostatics. PET-MAD's energies favour large dipoles more than r²SCAN's do, so it probably exaggerates differences between layers. The slab's free faces can set its gap. The melt's height is fixed by an assumed volume for each oxide, which the added thickness mostly repeats.", "note": "This is one small glass. Its step scatters from glass to glass by 0.6 to 1.2 V, depending on the layer, so only the mean of many is a prediction. A state's shares are as the DFT code divides it among the atoms, and another division would give other shares.", "zero_of_the_shifts": "The blank only adds HfO₂ to HfO₂, which should shift nothing, yet its vacuum step lies 0.26 ± 0.05 V from that of the stack with no layer, for an unknown cause. So the zero of these shifts is unsure by about that much, and those from the blank were mostly more negative than the measured ones.", "threshold_shift_of_all_cells_V": {"mean": -0.491, "standard_error": 0.072, "cells": 126, "mean_from_the_stack_with_no_layer": -0.238}, "r2SCAN": {"vacuum_step_hafnia_less_silica_eV": -0.705, "slab_gap_eV": 3.401, "highest_filled_state_shares": {"Si": 0.0, "O": 0.95, "Hf": 0.05, "Ga": 0.0, "Ac": 0.0}, "lowest_empty_state_shares": {"Si": 0.0, "O": 0.52, "Hf": 0.47, "Ga": 0.0, "Ac": 0.01}, "threshold_shift_V": -0.456, "largest_force_left_eV_per_angstrom": 0.33, "dopants": {"Ac": {"effective_coordination_number": 6.1, "oxygen_bond_angstrom": 2.589, "share_of_its_oxygens_on_Si": 0.37, "share_of_its_oxygens_on_Hf": 0.83}, "Ga": {"effective_coordination_number": 4.41, "oxygen_bond_angstrom": 1.902, "share_of_its_oxygens_on_Si": 0.44, "share_of_its_oxygens_on_Hf": 0.78}}, "Si_O_Si_bridges": 40, "oxygens_on_one_Si": 16, "O_O_bonds": 0}, "structure_from_the_learned_potentials": {"cell_angstrom": [10.5, 10.5, 30.0], "elements": "Si Si O O Si O Si O Si Si O O O O O O Si O O Si O O Si O O O O O Si O O O O Si O O Si Si O O Si O Si Si O O Si Si O O O O O O Si O O O O O O O Si O O Si O Si Si O O Si O O O O O O Hf O Hf O O O Hf O O O O O O O Hf O O Hf O O O Hf O Hf Hf Hf Hf O Hf O Hf Hf O Hf O O O O O Hf O O Hf Hf O O Hf Hf O O O O O O O O O Hf Hf O O O Hf O Hf Hf Ga Ac O O O O O O Ac O O Ac Ac O O O Ac O Ga Ac", "tags": "01010000111000011101111001001111111001100001110001010110001110011110111022211112211121111122122211112122122121122121211221212111121112221121111211111111111111111111", "positions_angstrom": [[4.026, 0.804, 6.272], [8.716, 4.7, 10.426], [7.85, 9.579, 5.426], [8.085, 6.102, 9.994], [6.425, 9.243, 6.184], [7.815, 1.216, 8.64], [9.622, 6.257, 6.101], [5.628, 2.714, 8.92], [5.338, 8.765, 10.48], [2.98, 2.459, 10.946], [1.063, 5.669, 12.071], [0.784, 2.546, 5.581], [5.471, 4.987, 5.633], [0.204, 5.222, 5.401], [9.85, 6.064, 7.72], [6.329, 7.773, 9.761], [7.085, 2.304, 9.547], [1.727, 9.789, 9.459], [6.724, 6.075, 7.693], [6.675, 6.308, 9.266], [10.236, 4.563, 9.908], [3.529, 3.931, 10.388], [10.248, 4.032, 17.876], [9.876, 7.841, 5.754], [8.093, 5.905, 5.592], [5.861, 10.282, 10.508], [2.8, 4.302, 5.521], [1.184, 4.244, 7.594], [9.277, 8.912, 14.028], [6.994, 1.904, 11.123], [1.516, 6.217, 9.396], [2.312, 1.834, 9.612], [5.859, 4.073, 12.828], [4.693, 4.045, 9.217], [5.529, 5.297, 9.882], [3.598, 0.368, 7.806], [8.024, 10.09, 8.55], [1.081, 6.742, 10.899], [5.018, 8.295, 11.996], [4.524, 2.376, 6.116], [1.084, 0.961, 5.884], [5.212, 10.276, 5.8], [9.383, 9.387, 5.996], [9.607, 9.108, 11.132], [8.503, 4.584, 12.047], [8.037, 4.122, 14.451], [1.238, 4.073, 5.982], [2.177, 0.593, 8.594], [4.113, 4.438, 7.773], [3.809, 6.473, 16.614], [6.049, 7.687, 5.785], [3.964, 8.726, 9.661], [2.629, 0.649, 5.404], [8.514, 9.578, 10.019], [7.256, 4.803, 13.216], [6.734, 9.429, 7.786], [9.28, 9.691, 7.601], [1.032, 0.646, 7.472], [7.957, 3.624, 9.524], [2.019, 2.408, 12.24], [2.311, 7.727, 11.328], [10.432, 10.447, 5.303], [4.257, 4.004, 6.216], [8.83, 8.646, 12.499], [6.803, 6.33, 13.551], [2.681, 9.125, 10.569], [0.152, 10.253, 11.614], [0.467, 5.274, 8.614], [5.751, 0.984, 11.585], [6.572, 8.955, 16.815], [4.403, 1.848, 11.403], [6.55, 6.152, 6.099], [5.472, 9.705, 23.885], [7.938, 8.286, 22.542], [2.922, 9.828, 23.998], [5.054, 8.323, 14.552], [7.448, 6.407, 20.518], [1.298, 9.953, 20.392], [2.609, 4.944, 16.149], [10.445, 9.856, 24.041], [9.774, 1.282, 23.688], [9.266, 7.503, 14.932], [0.229, 8.112, 22.042], [7.543, 2.594, 20.593], [9.54, 4.619, 23.555], [6.629, 4.253, 18.508], [1.403, 8.766, 16.589], [10.062, 7.586, 17.968], [2.401, 2.898, 16.0], [0.252, 4.696, 21.933], [3.033, 6.486, 23.926], [7.962, 4.434, 22.371], [6.035, 1.486, 20.132], [0.537, 2.945, 23.835], [8.406, 6.311, 24.016], [6.693, 9.89, 22.315], [9.827, 10.279, 18.68], [1.209, 4.733, 17.996], [5.45, 4.9, 21.962], [6.934, 7.837, 15.247], [5.501, 1.229, 22.079], [5.221, 5.62, 17.804], [4.177, 8.168, 23.437], [1.866, 2.941, 22.309], [0.966, 8.968, 18.551], [2.689, 8.195, 22.022], [1.578, 9.891, 22.392], [3.167, 4.69, 14.213], [4.228, 0.982, 23.689], [3.193, 2.012, 17.699], [10.15, 2.504, 18.424], [9.599, 7.961, 23.593], [0.346, 6.371, 23.897], [5.248, 8.248, 21.65], [2.767, 4.733, 22.082], [6.753, 10.153, 20.253], [5.754, 1.672, 24.697], [0.477, 1.195, 19.736], [1.971, 6.549, 20.215], [8.624, 2.891, 24.397], [6.903, 6.26, 22.499], [2.497, 4.709, 19.632], [8.012, 0.801, 22.967], [0.135, 1.257, 21.878], [4.296, 4.869, 23.591], [7.452, 3.996, 16.432], [0.176, 9.66, 14.268], [4.288, 5.625, 19.716], [5.392, 7.534, 18.69], [3.453, 2.946, 23.76], [2.993, 8.699, 18.842], [3.591, 4.126, 17.947], [5.494, 4.136, 16.041], [5.525, 6.698, 23.873], [2.707, 1.077, 22.168], [1.66, 6.395, 22.328], [1.314, 0.467, 13.123], [0.213, 1.811, 14.151], [5.985, 4.224, 24.377], [1.765, 2.867, 20.196], [3.952, 7.575, 20.118], [7.599, 2.082, 16.598], [7.832, 4.506, 20.07], [6.814, 2.739, 23.458], [0.182, 7.387, 16.195], [0.245, 4.186, 13.754], [2.974, 10.122, 11.81], [4.368, 1.902, 19.322], [10.32, 7.725, 10.649], [4.405, 1.049, 16.576], [9.716, 3.9, 16.357], [5.666, 0.48, 13.112], [4.506, 2.456, 14.529], [6.982, 6.302, 16.679], [3.029, 0.013, 14.268], [7.743, 8.253, 18.753], [3.977, 9.108, 16.617], [1.726, 0.701, 18.13], [0.992, 5.907, 15.496], [8.059, 9.644, 14.792], [4.314, 5.946, 12.602], [9.231, 4.893, 18.778], [4.36, 9.595, 13.277], [9.587, 1.023, 16.2]]}, "structure_after_r2SCAN": {"cell_angstrom": [10.5, 10.5, 30.0], "elements": "Si Si O O Si O Si O Si Si O O O O O O Si O O Si O O Si O O O O O Si O O O O Si O O Si Si O O Si O Si Si O O Si Si O O O O O O Si O O O O O O O Si O O Si O Si Si O O Si O O O O O O Hf O Hf O O O Hf O O O O O O O Hf O O Hf O O O Hf O Hf Hf Hf Hf O Hf O Hf Hf O Hf O O O O O Hf O O Hf Hf O O Hf Hf O O O O O O O O O Hf Hf O O O Hf O Hf Hf Ga Ac O O O O O O Ac O O Ac Ac O O O Ac O Ga Ac", "tags": "01010000111000011101111001001111111001100001110001010110001110011110111022211112211121111122122211112122122121122121211221212111121112221121111211111111111111111111", "positions_angstrom": [[4.026, 0.804, 6.272], [8.708, 4.688, 10.36], [7.85, 9.579, 5.426], [8.084, 6.102, 9.967], [6.425, 9.243, 6.184], [7.815, 1.216, 8.64], [9.622, 6.257, 6.101], [5.628, 2.714, 8.92], [5.32, 8.742, 10.463], [2.958, 2.422, 10.955], [0.978, 5.706, 12.01], [0.784, 2.546, 5.581], [5.471, 4.987, 5.633], [0.204, 5.222, 5.401], [9.85, 6.064, 7.72], [6.316, 7.776, 9.714], [7.074, 2.295, 9.548], [1.724, 9.805, 9.469], [6.724, 6.075, 7.693], [6.661, 6.304, 9.264], [10.23, 4.533, 9.867], [3.529, 3.896, 10.405], [10.043, 3.691, 18.144], [9.876, 7.841, 5.754], [8.093, 5.905, 5.592], [5.834, 10.266, 10.474], [2.8, 4.302, 5.521], [1.184, 4.244, 7.594], [9.304, 8.691, 13.957], [6.968, 1.884, 11.12], [1.542, 6.199, 9.366], [2.327, 1.844, 9.581], [5.941, 3.975, 12.933], [4.682, 4.034, 9.228], [5.533, 5.281, 9.884], [3.598, 0.368, 7.806], [8.024, 10.09, 8.55], [1.085, 6.772, 10.844], [5.006, 8.253, 11.968], [4.524, 2.376, 6.116], [1.084, 0.961, 5.884], [5.212, 10.276, 5.8], [9.383, 9.387, 5.996], [9.622, 9.088, 11.093], [8.494, 4.529, 11.961], [8.227, 4.335, 14.394], [1.238, 4.073, 5.982], [2.177, 0.593, 8.594], [4.113, 4.438, 7.773], [3.586, 6.256, 16.578], [6.049, 7.687, 5.785], [3.944, 8.73, 9.643], [2.629, 0.649, 5.404], [8.497, 9.586, 10.022], [7.314, 4.804, 13.156], [6.734, 9.429, 7.786], [9.28, 9.691, 7.601], [1.032, 0.646, 7.472], [7.948, 3.616, 9.463], [1.918, 2.319, 12.178], [2.315, 7.718, 11.317], [10.432, 10.447, 5.303], [4.257, 4.004, 6.216], [8.898, 8.447, 12.416], [6.785, 6.326, 13.416], [2.674, 9.118, 10.57], [0.121, 10.244, 11.63], [0.467, 5.274, 8.614], [5.729, 0.945, 11.574], [6.534, 8.88, 16.745], [4.369, 1.796, 11.429], [6.55, 6.152, 6.099], [5.056, 9.301, 23.857], [7.521, 7.882, 22.514], [2.506, 9.424, 23.97], [4.942, 8.157, 14.52], [7.093, 6.041, 20.513], [0.848, 9.556, 20.36], [2.539, 4.614, 16.088], [10.029, 9.452, 24.013], [9.357, 0.878, 23.66], [9.206, 7.319, 14.881], [-0.187, 7.682, 22.011], [6.897, 2.268, 20.441], [9.124, 4.215, 23.528], [6.691, 4.198, 18.286], [1.237, 8.379, 16.544], [9.855, 7.19, 17.944], [2.496, 2.529, 15.952], [-0.139, 4.3, 21.99], [2.617, 6.082, 23.898], [7.546, 4.03, 22.344], [5.428, 1.149, 20.078], [0.121, 2.541, 23.807], [7.99, 5.907, 23.988], [6.277, 9.486, 22.287], [9.526, 9.926, 18.497], [1.127, 4.088, 18.054], [5.021, 4.483, 21.946], [6.852, 7.755, 15.166], [5.085, 0.825, 22.052], [5.051, 5.425, 17.728], [3.76, 7.764, 23.409], [1.45, 2.537, 22.281], [0.685, 8.654, 18.44], [2.273, 7.791, 21.994], [1.162, 9.487, 22.364], [3.006, 4.46, 14.149], [3.812, 0.578, 23.661], [2.92, 1.79, 17.757], [9.788, 2.074, 18.271], [9.183, 7.557, 23.565], [-0.07, 5.967, 23.869], [4.859, 7.836, 21.649], [2.351, 4.329, 22.054], [6.266, 9.814, 20.234], [5.338, 1.268, 24.669], [0.14, 0.834, 19.671], [1.828, 6.033, 20.19], [8.208, 2.487, 24.369], [6.486, 5.856, 22.471], [2.488, 4.204, 19.67], [7.596, 0.397, 22.939], [-0.288, 0.849, 21.857], [3.88, 4.465, 23.563], [7.341, 4.066, 16.224], [0.18, 9.471, 14.215], [4.203, 5.33, 19.648], [5.105, 7.365, 18.591], [3.037, 2.542, 23.732], [2.687, 8.404, 18.875], [3.526, 3.884, 17.862], [5.292, 4.177, 15.969], [5.109, 6.294, 23.845], [2.29, 0.673, 22.14], [1.244, 5.991, 22.3], [1.275, 0.376, 13.193], [0.131, 1.659, 14.206], [5.569, 3.82, 24.349], [1.271, 2.508, 20.216], [3.647, 7.207, 20.069], [7.176, 2.126, 15.838], [7.54, 4.169, 20.076], [6.398, 2.335, 23.43], [0.017, 6.979, 16.192], [0.287, 4.038, 13.537], [2.953, 10.086, 11.836], [3.789, 2.115, 19.644], [10.374, 7.781, 10.477], [4.418, 0.774, 17.148], [9.284, 4.047, 16.778], [5.678, 0.362, 13.077], [4.751, 2.162, 14.754], [6.831, 6.233, 16.542], [3.065, -0.08, 14.33], [7.513, 8.005, 18.738], [3.802, 8.817, 16.676], [1.518, 0.404, 18.18], [0.832, 5.493, 15.539], [8.037, 9.471, 14.627], [4.318, 5.859, 12.739], [9.359, 4.358, 19.446], [4.323, 9.505, 13.259], [9.159, 0.817, 16.042]]}, "run_times": ["melt and quench of 2 cells with the learned potential PET-MAD, 64 runs (164 atoms): 3,773 to 7,438 s each on 4 vCPUs (AMD EPYC).", "r²SCAN relaxation, 128 runs (164 atoms): 340 to 8,489 s each on 16 vCPUs (AMD EPYC, Intel Xeon).", "HSE06 single point, 4 runs (164 atoms): 819 to 1,460 s each on 16 vCPUs (AMD EPYC)."]}